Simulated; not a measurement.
{"formula": "Ca6Au5As", "space_group": "Immm", "property": "electric field gradients and quadrupole couplings", "method": {"name": "r²SCAN", "program": "dft", "known_error": "These runs use's own PAW data, which differ from the ground state's."}, "notes": ["The gradients are for atoms at rest. Vzz is the tensor's principal value of largest size. A coupling is the size of eQVzz/h, for the isotope's tabulated quadrupole moment Q (Stone, IAEA, INDC(NDS)-0833, 2021). A site's number counts its element's sites in the structure's order.", "Spin–orbit coupling is left out, which can move the gradients at and beside Au. In our tests it moved some heavy elements' by next to nothing, and Bi's in Bi₂Se₃ by over half."], "caution": "Some of these results are doubtful; see the notes after them.", "values": {"sites": {"Ca1": {"Vzz_1e21_V_per_m2": 0.8, "asymmetry": 0.23, "isotope": "43Ca", "quadrupole_coupling_size_MHz": 0.786, "highest_NQR_line_MHz": 0.168}, "Ca2": {"Vzz_1e21_V_per_m2": -0.54, "asymmetry": 0.41, "isotope": "43Ca", "quadrupole_coupling_size_MHz": 0.531, "highest_NQR_line_MHz": 0.112}, "Au1": {"Vzz_1e21_V_per_m2": 15.6, "asymmetry": 0.31, "Vzz_axis": "along b", "isotope": "197Au", "quadrupole_coupling_size_MHz": 207, "highest_NQR_line_MHz": 105}, "Au2": {"Vzz_1e21_V_per_m2": 3.74, "asymmetry": 0.93, "Vzz_axis": "along a", "isotope": "197Au", "quadrupole_coupling_size_MHz": 49.5, "highest_NQR_line_MHz": 28.1}, "Au3": {"Vzz_1e21_V_per_m2": -6.52, "asymmetry": 0.18, "Vzz_axis": "along b", "isotope": "197Au", "quadrupole_coupling_size_MHz": 86.3, "highest_NQR_line_MHz": 43.4}, "As": {"Vzz_1e21_V_per_m2": -0.42, "asymmetry": 0.43, "isotope": "75As", "quadrupole_coupling_size_MHz": 3.14, "highest_NQR_line_MHz": 1.62}}}, "structure": {"cell": {"a": 5.049, "b": 7.249, "c": 15.419}, "sites": [["Ca", "4g", 0, 0.2569, 0], ["Ca", "8l", 0, 0.2455, 0.3366], ["Au", "2b", 0, 0.5, 0.5], ["Au", "4i", 0, 0, 0.1649], ["Au", "4j", 0.5, 0, 0.3195], ["As", "2c", 0.5, 0.5, 0]], "relaxed_in": "r²SCAN", "starting_structure": "a calculated one from the Alexandria database"}, "ground_state": {"method": "r²SCAN", "program": "dft", "energy_above_hull_meV_per_atom": 46, "magnetic_order": "none"}, "notes_on_the_results": {"notes": ["At Au2, a coarser mesh of k-points changes the gradient by 12%.", "At Au3, a coarser mesh of k-points changes the gradient by 8%.", "By Löwdin's projections in the DFT code, Au1's d orbitals hold 9.72 electrons, and dxy + dx²−y² − (dxz + dyz)/2 − dz² is −0.02, with z along the axis of Vzz; Au2's d orbitals hold 9.71 electrons, and dxy + dx²−y² − (dxz + dyz)/2 − dz² is 0.00, with z along the axis of Vzz; Au3's d orbitals hold 9.72 electrons, and dxy + dx²−y² − (dxz + dyz)/2 − dz² is +0.01, with z along the axis of Vzz. These counts move charge from anions to cations, so they compare only between sites with like neighbours, and to about 0.03 electron. A positive imbalance makes Vzz more positive, but uneven p orbitals, which aren't counted, often outweigh it.", "The gradient at Au1, Au2 and Au3 is less sure than the known error says. Those of linear gold(I) were 11 to 38% too small, and those of square-planar gold(III) up to 1.9 mm/s off, most of all where the measured one is near zero.", "At Ca1, Ca2 and As, a coarser mesh of k-points may change the gradient by up to a quarter, or by 0.04 × 10²¹ V/m² where it is small.", "Where the asymmetry is near 1, Vzz's sign and axis say little."]}, "run_times": {"this_property": ["r²SCAN single point with electric field gradients (12 atoms, 648 k-points): 2.8 min on 4 vCPUs (Intel Xeon).", "r²SCAN single point with electric field gradients on a coarser k-mesh as a check (12 atoms, 320 k-points): 57 s on 4 vCPUs (Intel Xeon).", "r²SCAN single point (12 atoms, 320 k-points): 15 s on 16 vCPUs (AMD EPYC).", "Together these used 19 vCPU-minutes."]}}